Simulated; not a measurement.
{"formula": "ScMn6Sn6", "space_group": "P6/mmm", "property": "vacancy", "of": {"defect": "Sc vacancy", "charge": 0}, "method": {"name": "r²SCAN supercell, relaxed in a fixed cell", "program": "dft", "known_error": "In 25 pure metals the vacancy's energy was 0.3 eV from the measured one on average and up to 1.1 eV off; no alloy or metallic compound was checked, and of magnetic compounds only two oxides, whose O vacancies were 0.3 and 0.9 eV too high."}, "notes": ["It is in an antiferromagnetic supercell of 52 atoms that repeats every 10.6 Å.", "In the compound the chemical potential of Sc is at most its element's, and wherever it is lower, the vacancy costs less by as much.", "The values leave out spin–orbit coupling.", "The remaining notes are on the crystal's structure and ground state.", "r²SCAN can give a metal moments that are too large, or that the real one lacks, and can choose the wrong order.", "r²SCAN's large moments on Mn made several metals' volumes over 5% too large in our tests."], "caution": "The crystal's structure or ground state is in some doubt; see the notes after the results.", "structure": {"cell": {"a": 5.57, "c": 9.061}, "sites": [["Sc", "1a", 0, 0, 0], ["Mn", "6i", 0.5, 0, 0.2466], ["Sn", "2c", "1/3", "2/3", 0], ["Sn", "2d", "1/3", "2/3", 0.5], ["Sn", "2e", 0, 0, 0.3324]], "relaxed_in": "r²SCAN", "starting_structure": "a calculated one from the Materials Project"}, "values": {"formation_energy_with_its_atom_put_in_its_element_eV": 1.99, "the_same_with_no_atom_moved_eV": 2.28, "element_as": "hcp Sc (space group P6_3/mmc, ferromagnetic in r²SCAN, unlike the real metal; the moments lower that metal by about 40 meV per Sc atom)", "change_of_net_moment_muB": 0.5}, "ground_state": {"method": "r²SCAN", "program": "dft", "energy_above_hull_meV_per_atom": 3, "magnetic_order": "antiferromagnetic", "kind_of_order_is_decided_in_this_method": false}, "notes_on_the_results": {"notes": ["Relaxing moves the nearest atoms: 8 Sn by up to 0.57 Å inwards; 12 Mn by 0.03 Å outwards.", "A learned potential (PET-OMat) gave DFT its first guess, and found no other low minimum by pushing the atoms around this vacancy. From the undistorted crystal, DFT reached the same energy.", "The remaining notes are on the crystal's structure and ground state.", "The magnetic order is undecided, since the lowest states are too close to rank with confidence.", "In its magnetic order, a distortion strains the crystal by up to 0.7% and shifts atoms by up to 0.03 Å, which is averaged out in the structure that is given."]}, "run_times": {"this_property": ["The learned potential PET-OMat, relaxations of a supercell with a vacancy (51 atoms, 1 defect position): 24 s on 16 vCPUs (Intel Xeon).", "r²SCAN relaxation in a fixed cell, 2 runs (51 atoms, 3×3×3 k-mesh, spin-polarised): 8 s (7 steps) and 9 s (10 steps) on one H100 GPU.", "r²SCAN relaxation in a fixed cell (52 atoms, 3×3×3 k-mesh, spin-polarised, 4 steps): 1.7 min on 16 vCPUs (AMD EPYC).", "r²SCAN single point (26 atoms, 360 k-points, spin-polarised): 7 s on one H100 GPU.", "r²SCAN single point, 2 runs (spin-polarised): 59 s (26 atoms, 54 k-points) and 4.0 min (51 atoms, 3×3×3 k-mesh) on 4 vCPUs (Intel Xeon 6975P-C).", "r²SCAN single point (51 atoms, 180 k-points, spin-polarised): 5.1 min on 16 vCPUs (Intel Xeon 6975P-C).", "Together these used 2.2 vCPU-hours and 24 s of an H100.", "Its runs, timed or not, include those on the perfect crystal, but not any shared ones behind its element's energy."]}}